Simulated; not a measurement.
{"material": "amorphous SiO₂/largely crystalline HfO₂ with an oxide layer of 50% Dy and 50% Hg", "family": "dipole layers between amorphous silica and largely crystalline hafnia", "design": {"dopant": "Hg", "codopant": "Dy", "share": 50}, "added_cations_1e14_per_cm2": {"Dy": 3.63, "Hg": 3.63}, "method": "Learned potentials made this structure. NEP89 quenched the two films, and PET-MAD relaxed them, and then, with every mass set to 25 u, melted the middle of the stack at 5000 K, held it at 3200 K for 4.5 ps, cooled it to 1400 K in 9 ps and then to 100 K, and relaxed it. r²SCAN in our DFT code at 500 eV (PAW, Γ point, dipole correction) then relaxed it for up to 12 steps, towards 0.12 eV/Å. Atoms tagged 0 stayed where the potentials put them, and those tagged 2 moved as one body. The undoped stacks' and crystalline oxides' values were calculated beforehand in our DFT code, with the same PAW files. A threshold shift is the vacuum step of a blank, which is the same stack with a layer of HfO₂, less this stack's. The learned potential is poor for open 4f shells, so it melted Y in place of Dy, and only the DFT relaxation tells the two apart. There Dy is trivalent, with its 4f electrons held in the core, so their levels are left out of the gap.", "check_against_measurements": "This method missed its check: for six elements, differences between mean shifts were 0.32 V off, where 0.25 was allowed and predicting no change gives 0.44. That supports a large change's direction, and not its size. The other quantities are unchecked. Measured with Dy alone, in other stacks: about −0.25 V from a 1 nm cap, of which an unknown share reached the interface (Van Elshocht et al., Journal of Vacuum Science and Technology B 27, 209, 2009). No measured shift was compared for Hg.", "limits": "There is no silicon channel, gate metal or fixed charge, and the layer was put at the interface by hand. The potentials have no explicit long-range electrostatics. PET-MAD's energies favour large dipoles more than r²SCAN's do, so it probably exaggerates differences between layers. The slab's free faces can set its gap. The melt's height is fixed by an assumed volume for each oxide, which the added thickness mostly repeats.", "note": "This is one small glass. Its step scatters from glass to glass by 0.6 to 1.2 V, depending on the layer, so only the mean of many is a prediction. A state's shares are as our DFT code divides it among the atoms, and another division would give other shares.", "caution": "Some of these results are doubtful; see the notes after them.", "zero_of_the_shifts": "The blank only adds HfO₂ to HfO₂, which should shift nothing, yet its vacuum step lies 0.26 ± 0.05 V from that of the stack with no layer, for an unknown cause. So the zero of these shifts is unsure by about that much, and those from the blank were mostly more negative than the measured ones.", "r2SCAN": {"vacuum_step_hafnia_less_silica_eV": -0.8, "slab_gap_eV": 0.753, "highest_filled_state_shares": {"O": 0.95, "Si": 0.0, "Hf": 0.05, "Dy": 0.0, "Hg": 0.0}, "lowest_empty_state_shares": {"O": 0.44, "Si": 0.01, "Hf": 0.01, "Dy": 0.01, "Hg": 0.53}, "threshold_shift_V": -1.029, "largest_force_left_eV_per_angstrom": 0.961, "dopants": {"Dy": {"effective_coordination_number": 4.83, "oxygen_bond_angstrom": 2.233, "share_of_its_oxygens_on_Si": 0.5, "share_of_its_oxygens_on_Hf": 0.38}, "Hg": {"effective_coordination_number": 2.0, "oxygen_bond_angstrom": 2.046, "share_of_its_oxygens_on_Si": 0.29, "share_of_its_oxygens_on_Hf": 0.43}}, "Si_O_Si_bridges": 43, "oxygens_on_one_Si": 10, "O_O_bonds": 0}, "structure_from_the_learned_potentials": {"cell_angstrom": [10.5, 10.5, 29.0], "elements": "O O Si O O Si O O O O Si Si O Si O O Si Si Si O Si O O O Si Si O O O O Si Si O O O O Si O O O O O Si O Si Si O Si O O O O Si O O O O O O O O Si O Si Si Si O O Si O O O O O Hf O O O O O O Hf Hf Hf Hf O Hf Hf O O O O O O O Hf O Hf O O O O O O Hf O Hf Hf O O Hf O Hf O O O O O Hf Hf Hf O O Hf O O O Hf O O O Hf Hf O O Hf O O O O Hf Hf O O O Dy Dy O O Dy O Hg O Hg Dy O O O O O Hg Hg", "tags": "100111001101111001110010100101000110100000010100001100010110011111110101211221212111122111112222212112211222112221221111111122221112212212112222111111111111111111", "positions_angstrom": [[10.147, 5.276, 10.973], [4.109, 6.675, 7.318], [1.584, 4.051, 7.842], [9.808, 0.822, 11.044], [7.39, 5.318, 10.841], [1.078, 4.476, 10.914], [2.352, 7.379, 5.565], [8.678, 5.124, 7.458], [3.358, 2.33, 9.899], [8.784, 3.525, 9.575], [1.629, 8.667, 6.286], [8.741, 4.398, 10.997], [1.39, 8.459, 13.329], [1.521, 9.016, 9.466], [2.971, 1.04, 14.448], [1.655, 8.47, 7.912], [7.398, 9.168, 8.374], [2.637, 8.44, 12.32], [7.758, 4.262, 16.774], [0.645, 6.204, 16.08], [3.836, 0.393, 6.143], [2.869, 3.189, 7.374], [3.607, 7.191, 12.701], [0.127, 3.354, 7.677], [3.693, 5.649, 12.254], [7.943, 5.652, 6.094], [7.91, 9.407, 5.274], [10.46, 9.105, 9.815], [6.96, 10.434, 7.454], [2.26, 8.249, 10.701], [5.672, 6.67, 7.738], [6.789, 10.482, 5.834], [5.194, 10.15, 5.593], [2.202, 10.486, 9.434], [3.658, 9.712, 12.556], [5.534, 3.272, 6.5], [9.302, 9.779, 10.74], [0.074, 8.82, 5.798], [6.182, 8.06, 8.434], [6.534, 6.389, 6.407], [7.602, 4.289, 5.222], [2.514, 9.981, 5.891], [3.943, 3.288, 6.144], [4.317, 1.852, 12.377], [9.007, 8.393, 6.0], [3.198, 0.728, 12.906], [3.984, 0.674, 7.749], [2.973, 6.073, 6.312], [8.116, 2.613, 7.125], [3.692, 1.853, 5.389], [0.722, 3.022, 11.522], [1.666, 4.43, 9.417], [9.042, 3.619, 7.973], [3.614, 4.779, 5.49], [7.008, 1.477, 5.189], [4.662, 5.58, 10.952], [8.846, 6.849, 5.448], [1.304, 0.79, 17.898], [5.782, 3.27, 10.515], [8.65, 8.45, 7.599], [5.913, 5.393, 8.706], [3.546, 0.824, 9.26], [4.935, 0.602, 10.152], [0.377, 1.532, 12.044], [4.712, 2.106, 10.822], [5.941, 4.895, 10.26], [9.058, 9.062, 12.146], [2.187, 5.154, 11.876], [7.038, 2.917, 5.959], [7.942, 9.7, 9.8], [1.665, 5.462, 7.063], [1.815, 0.8, 12.046], [0.463, 5.978, 23.804], [6.759, 9.402, 19.758], [2.537, 4.228, 19.688], [8.103, 7.719, 21.796], [5.383, 0.724, 21.991], [8.659, 3.646, 12.411], [8.148, 2.467, 23.75], [3.98, 9.501, 20.177], [0.458, 2.478, 23.81], [5.294, 9.496, 18.279], [2.613, 7.821, 19.709], [0.143, 6.113, 18.307], [5.145, 5.979, 18.458], [0.456, 9.48, 23.811], [6.856, 4.218, 23.377], [7.897, 7.682, 19.608], [9.249, 9.44, 20.107], [3.982, 5.982, 20.167], [8.242, 8.129, 14.714], [1.491, 6.042, 19.884], [8.103, 4.216, 21.792], [8.148, 9.464, 23.756], [5.382, 4.224, 21.987], [1.605, 7.729, 23.382], [0.133, 0.726, 21.994], [2.616, 0.728, 19.657], [2.853, 7.735, 21.795], [3.995, 2.427, 20.141], [9.264, 7.748, 18.11], [8.103, 0.715, 21.798], [5.382, 7.727, 21.989], [1.471, 2.444, 19.824], [5.195, 2.383, 18.385], [0.131, 7.728, 21.995], [4.267, 2.474, 22.277], [6.854, 7.719, 23.38], [4.022, 7.754, 18.294], [1.436, 9.565, 19.833], [1.603, 0.728, 23.385], [8.152, 5.963, 23.751], [9.519, 2.473, 22.279], [6.714, 2.543, 19.848], [5.706, 2.472, 23.804], [2.899, 9.48, 23.755], [4.737, 6.072, 16.329], [0.121, 2.597, 16.198], [7.858, 4.213, 19.729], [0.019, 9.493, 18.291], [0.043, 2.471, 18.265], [3.984, 0.662, 18.201], [6.558, 7.511, 17.999], [7.867, 0.706, 19.632], [2.854, 4.226, 21.791], [2.904, 5.979, 23.746], [2.901, 2.482, 23.753], [9.521, 5.972, 22.278], [10.395, 1.524, 13.616], [1.29, 7.782, 18.128], [1.096, 4.284, 18.187], [9.517, 9.475, 22.282], [6.852, 0.719, 23.382], [6.706, 5.901, 19.893], [5.71, 5.972, 23.801], [4.271, 5.975, 22.273], [9.269, 2.569, 20.079], [0.133, 4.223, 21.993], [9.29, 5.927, 20.043], [8.993, 4.207, 17.934], [1.608, 4.226, 23.38], [4.266, 9.476, 22.28], [5.706, 9.472, 23.808], [2.854, 0.733, 21.798], [7.894, 5.589, 15.915], [9.367, 3.28, 14.42], [6.559, 7.434, 15.773], [6.493, 0.772, 18.129], [4.363, 4.871, 13.462], [1.16, 0.83, 15.576], [7.795, 2.98, 15.818], [2.705, 6.189, 16.116], [3.972, 4.203, 18.279], [6.221, 0.766, 15.235], [10.333, 7.909, 14.761], [5.548, 9.309, 16.326], [9.27, 0.73, 18.207], [0.175, 9.496, 16.186], [5.017, 2.281, 16.329], [6.515, 4.245, 17.876], [7.761, 10.079, 13.522], [4.629, 3.575, 14.905]]}, "structure_after_r2SCAN": {"cell_angstrom": [10.5, 10.5, 29.0], "elements": "O O Si O O Si O O O O Si Si O Si O O Si Si Si O Si O O O Si Si O O O O Si Si O O O O Si O O O O O Si O Si Si O Si O O O O Si O O O O O O O O Si O Si Si Si O O Si O O O O O Hf O O O O O O Hf Hf Hf Hf O Hf Hf O O O O O O O Hf O Hf O O O O O O Hf O Hf Hf O O Hf O Hf O O O O O Hf Hf Hf O O Hf O O O Hf O O O Hf Hf O O Hf O O O O Hf Hf O O O Dy Dy O O Dy O Hg O Hg Dy O O O O O Hg Hg", "tags": "100111001101111001110010100101000110100000010100001100010110011111110101211221212111122111112222212112211222112221221111111122221112212212112222111111111111111111", "positions_angstrom": [[10.182, 5.349, 10.991], [4.109, 6.675, 7.318], [1.584, 4.051, 7.842], [9.625, 0.897, 10.797], [7.391, 5.409, 10.809], [1.109, 4.52, 10.888], [2.352, 7.379, 5.565], [8.678, 5.124, 7.458], [3.241, 2.291, 9.844], [8.778, 3.574, 9.565], [1.629, 8.667, 6.286], [8.742, 4.477, 10.941], [1.117, 8.436, 13.207], [1.526, 8.935, 9.473], [2.475, 0.882, 14.263], [1.655, 8.47, 7.912], [7.398, 9.168, 8.374], [2.436, 8.392, 12.292], [7.062, 3.797, 16.181], [-0.182, 5.534, 14.991], [3.836, 0.393, 6.143], [2.869, 3.189, 7.374], [3.436, 7.213, 12.832], [0.127, 3.354, 7.677], [3.759, 5.777, 12.167], [7.943, 5.652, 6.094], [7.91, 9.407, 5.274], [10.473, 9.12, 9.859], [6.96, 10.434, 7.454], [2.163, 8.052, 10.69], [5.672, 6.67, 7.738], [6.789, 10.482, 5.834], [5.194, 10.15, 5.593], [2.362, 10.308, 9.516], [3.425, 9.698, 12.449], [5.534, 3.272, 6.5], [9.266, 9.803, 10.705], [0.074, 8.82, 5.798], [6.182, 8.06, 8.434], [6.534, 6.389, 6.407], [7.602, 4.289, 5.222], [2.514, 9.981, 5.891], [3.943, 3.288, 6.144], [4.019, 1.853, 12.342], [9.007, 8.393, 6.0], [2.864, 0.699, 12.738], [3.984, 0.674, 7.749], [2.973, 6.073, 6.312], [8.116, 2.613, 7.125], [3.692, 1.853, 5.389], [0.685, 3.056, 11.379], [1.688, 4.501, 9.399], [9.042, 3.619, 7.973], [3.614, 4.779, 5.49], [7.008, 1.477, 5.189], [4.691, 5.952, 10.856], [8.846, 6.849, 5.448], [0.555, 0.154, 17.337], [5.542, 3.462, 10.673], [8.65, 8.45, 7.599], [5.913, 5.393, 8.706], [3.582, 0.785, 9.262], [4.97, 0.729, 10.19], [0.167, 1.596, 11.823], [4.554, 2.201, 10.826], [5.904, 5.035, 10.28], [9.054, 9.171, 12.19], [2.332, 5.042, 11.856], [7.038, 2.917, 5.959], [7.891, 9.613, 9.838], [1.665, 5.462, 7.063], [1.548, 0.738, 11.806], [-0.308, 5.422, 23.177], [5.97, 8.816, 19.188], [1.8, 3.671, 19.077], [7.332, 7.163, 21.168], [4.612, 0.168, 21.363], [8.602, 3.661, 12.283], [7.377, 1.911, 23.122], [3.238, 8.966, 19.504], [-0.313, 1.922, 23.182], [4.53, 8.869, 17.768], [1.803, 7.232, 19.085], [-0.675, 5.51, 17.863], [4.355, 5.45, 17.836], [-0.315, 8.924, 23.183], [6.085, 3.662, 22.75], [7.098, 7.125, 18.983], [8.467, 8.89, 19.456], [3.19, 5.424, 19.514], [7.414, 7.683, 14.038], [0.686, 5.488, 19.369], [7.332, 3.66, 21.164], [7.377, 8.908, 23.128], [4.612, 3.667, 21.36], [0.834, 7.173, 22.754], [-0.638, 0.17, 21.366], [1.883, 0.138, 19.014], [2.082, 7.179, 21.167], [3.246, 1.844, 19.499], [8.483, 7.154, 17.525], [7.332, 0.159, 21.17], [4.612, 7.17, 21.362], [0.75, 1.872, 19.226], [4.46, 1.846, 17.808], [-0.64, 7.172, 21.367], [3.496, 1.918, 21.649], [6.083, 7.163, 22.753], [3.226, 7.215, 17.679], [0.673, 8.95, 19.195], [0.832, 0.172, 22.757], [7.382, 5.407, 23.123], [8.748, 1.917, 21.651], [5.95, 1.992, 19.209], [4.936, 1.916, 23.177], [2.128, 8.924, 23.127], [3.813, 5.537, 15.782], [-0.425, 2.06, 15.798], [7.088, 3.663, 19.126], [-0.763, 8.896, 17.672], [-0.676, 1.863, 17.757], [3.258, 0.12, 17.499], [5.729, 7.012, 17.306], [7.123, 0.139, 19.012], [2.083, 3.67, 21.164], [2.133, 5.422, 23.118], [2.13, 1.925, 23.126], [8.75, 5.416, 21.651], [10.128, 1.536, 13.331], [0.502, 7.117, 17.443], [0.36, 3.776, 17.61], [8.746, 8.919, 21.654], [6.081, 0.162, 22.754], [5.93, 5.364, 19.24], [4.939, 5.416, 23.174], [3.5, 5.419, 21.645], [8.484, 2.021, 19.453], [-0.638, 3.667, 21.366], [8.502, 5.371, 19.467], [8.289, 3.779, 17.342], [0.837, 3.67, 22.752], [3.495, 8.92, 21.652], [4.935, 8.915, 23.18], [2.083, 0.176, 21.17], [7.125, 5.178, 15.382], [9.159, 3.321, 14.313], [5.628, 6.712, 14.946], [5.734, 0.152, 17.521], [4.772, 5.108, 13.244], [0.503, 0.307, 15.039], [7.3, 2.613, 15.169], [1.822, 5.6, 15.392], [3.259, 3.624, 17.668], [4.848, 0.039, 15.049], [9.673, 7.584, 13.968], [4.776, 8.662, 15.575], [8.53, 0.17, 17.595], [-0.652, 8.968, 15.548], [4.544, 1.945, 15.657], [5.805, 3.718, 17.255], [7.114, 9.601, 13.312], [4.56, 3.492, 14.417]]}, "notes_on_the_results": {"known_limit": "Where our DFT code holds a lanthanide's 4f shell in the core, it uses pslibrary's PAW files with an added f projector. That projector was set by agreement with VASP, so a repeat in VASP isn't wholly independent. "}, "run_times": ["melt and quench of 2 cells with the learned potential PET-MAD, 64 runs (162 atoms): 2,277 to 5,205 s each on 4 vCPUs (AMD EPYC, Intel Xeon).", "r²SCAN relaxation in our DFT code, 122 runs (162 atoms): 187 to 1,549 s each on 16 vCPUs (AMD EPYC, Intel Xeon).", "HSE06 single point in our DFT code, 3 runs (162 atoms): 560 to 1,473 s each on 16 vCPUs (AMD EPYC, Intel Xeon)."]}